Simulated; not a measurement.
{"material": "MoNi₃ on Si(001)", "family": "metallic compounds on silicon and germanium", "design": {"semiconductor": "Si", "face": "(001)", "contact": "MoNi3"}, "name": "MoNi₃ on Si(001)", "semiconductor": "Si", "semiconductor_face": "(001)", "contact": "MoNi3", "contact_structure": "relaxed from COD 1522820", "contact_space_group": "Pmmn", "spin": "none, so any magnetic order is left out", "terminating_element": null, "segregated_element": null, "method": "Periodic cells of alternating semiconductor and contact, each with two interfaces and its own orientation of the contact, which takes the strain. The learned potential PET-MAD chose each cell's endings and arrangement. Our DFT code then relaxed all but the semiconductor's middle in r²SCAN (PAW, 480 eV). A barrier joins r²SCAN's Fermi level to the bulk's HSE06 band edges through the electrostatic potential in that middle, with spin–orbit coupling in the valence edge. It and the interface energy are means of the cell's two interfaces. The interface energy is against the bulk semiconductor and the strained contact, whose strain energy is the learned potential's, at the chemical potentials given, which are in the middle of any range that is left free, and against the pure element for any added atoms. That with no reservoir has each cell at the potentials that favour it least, of those that the two crystals allow. A relaxation has settled once its forces are under 0.12 eV/Å and the next step promises under 0.03 eV, or once they are under 0.35 eV/Å and two steps have gained under 0.03 eV.", "check_against_measurements": {"summary": "This method failed its comparison with measurements on such contacts. Against published barriers of 12 compound contacts on Si and Ge, half of them sputtered nitrides and most with one reading, it was 0.30 eV off (root mean square). The difference between two contacts was 0.36 eV off, which is worse than the 0.26 eV of predicting none, and had the right sign in only 7 of 18 pairs that differ by 0.2 eV or more. Three of the nitrides, including the worst miss, had an amorphous layer at the interface, which the calculation lacks, but it fails without them too. SiGe and interface energies are unchecked. So these values are this method's, and aren't known to be a real contact's.", "properties": {}}, "notes": ["every interface is clean and at 0 K; the search lets the outer 3 to 4 Å of each crystal mix, which for a reactive metal can take up most or all of the contact, as that may be only 11 Å thick", "the search is short and can miss the lowest arrangement, and the barriers have no image lowering or band bending", "the k-mesh is shifted to leave out the zone's centre, so states at a band's very edge aren't sampled; a negative barrier means that the Fermi level lies in the band, and its size is rough", "VASP supplied the band edges' small steps from the k-mesh to the true extrema, and the spin–orbit shift"], "caution": "Some of these results are doubtful; see the notes after them.", "electron_barrier_eV": 0.47, "hole_barrier_eV": 0.65, "hse06_band_gap_eV": 1.12, "interface_energy_J_per_m2": -0.33, "interface_energy_with_no_reservoir_J_per_m2": -0.29, "values_are": "means over the cells", "cells_without_a_result": 0, "barrier_standard_error_eV": 0.1, "barrier_standard_error_is": "from the 0.14 eV by which such a contact's cells usually scatter", "chemical_potentials_against_the_elements_eV": {"Si": 0.0, "Mo": -0.11, "Ni": -0.04}, "cells": [{"contact_face": "(010)", "contact_strains_percent": [2.4, -2.8], "area_angstrom2": 74.0, "formula": "Mo24Ni83Si89", "electron_barrier_eV": 0.56, "hole_barrier_eV": 0.56, "interface_energy_J_per_m2": -0.43, "depth_of_the_deepest_atom_whose_bonding_differs_from_the_bulks_angstrom": 4.0, "k_mesh": [4, 4, 1], "largest_force_eV_per_angstrom": 0.063, "relaxation_settled": true, "thickest_mixed_layer_angstrom": 2.6, "contact_atoms": 107, "contact_atoms_over_3.6_angstrom_from_the_semiconductors": 57, "structure_from_the_learned_potential": {"lattice_angstrom": [[3.846, 7.693, 0.0], [-7.693, 3.846, 0.0], [-0.544, 2.89, 39.338]], "species": ["Ni", "Ni", "Ni", "Ni", "Ni", "Ni", "Ni", "Ni", "Ni", "Ni", "Ni", "Mo", "Mo", "Mo", "Mo", "Ni", "Si", "Si", "Si", "Si", "Ni", "Ni", "Si", "Si", "Ni", "Ni", "Ni", "Ni", "Si", "Ni", "Ni", "Si", "Ni", "Si", "Si", "Si", "Si", "Si", "Si", "Si", "Si", "Si", "Si", "Si", "Si", "Si", "Si", "Si", "Si", "Si", "Si", "Si", "Si", "Si", "Si", "Si", "Si", "Si", "Si", "Si", "Si", "Si", "Si", "Si", "Si", "Si", "Si", "Si", "Si", "Si", "Si", "Si", "Si", "Si", "Si", "Si", "Si", "Si", "Si", "Si", "Si", "Si", "Si", "Si", "Si", "Si", "Si", "Si", "Si", "Si", "Si", "Si", "Si", "Si", "Si", "Si", "Si", "Si", "Si", "Si", "Si", "Si", "Si", "Si", "Ni", "Si", "Si", "Si", "Ni", "Si", "Si", "Ni", "Ni", "Ni", "Ni", "Ni", "Si", "Si", "Si", "Ni", "Ni", "Ni", "Si", "Si", "Ni", "Mo", "Mo", "Mo", "Ni", "Ni", "Ni", "Mo", "Ni", "Ni", "Ni", "Ni", "Ni", "Ni", "Ni", "Ni", "Mo", "Mo", "Mo", "Mo", "Ni", "Ni", "Ni", "Ni", "Ni", "Ni", "Ni", "Ni", "Ni", "Ni", "Ni", "Ni", "Ni", "Ni", "Ni", "Ni", "Mo", "Mo", "Mo", "Mo", "Ni", "Ni", "Ni", "Ni", "Ni", "Ni", "Ni", "Ni", "Mo", "Mo", "Mo", "Mo", "Ni", "Ni", "Ni", "Ni", "Ni", "Ni", "Ni", "Ni", "Ni", "Ni", "Ni", "Ni", "Ni", "Ni", "Ni", "Ni", "Mo", "Mo", "Mo", "Mo"], "cartesian_positions_angstrom": [[-0.083, 5.243, -14.606], [-1.993, 1.398, -14.632], [0.224, 2.73, -14.577], [2.121, 6.583, -14.533], [-3.614, 4.62, -14.512], [-5.843, 3.334, -14.454], [-3.916, 7.21, -14.45], [-1.725, 8.494, -14.434], [-5.528, 5.602, -13.289], [-1.648, 3.523, -13.275], [0.194, 7.377, -13.219], [-3.768, 2.257, -13.256], [-1.901, 6.148, -13.273], [1.723, 4.364, -13.207], [-0.187, 0.576, -13.222], [-3.649, 9.537, -13.095], [2.074, 6.656, -12.169], [-5.712, 3.448, -12.138], [0.3, 2.775, -12.122], [-3.819, 7.37, -12.121], [-3.609, 4.562, -12.042], [-1.735, 8.629, -11.837], [-1.391, 4.414, -11.229], [0.406, 8.324, -11.147], [-1.584, 2.094, -11.077], [-5.405, 6.244, -10.914], [0.164, 6.061, -10.821], [-5.122, 8.85, -10.748], [-3.227, 9.962, -10.383], [-2.39, 6.356, -10.683], [-4.054, 2.661, -10.439], [0.371, 0.958, -10.443], [2.269, 7.483, -9.965], [-3.804, 4.868, -9.78], [-1.558, 9.69, -8.755], [-2.389, 1.999, -8.963], [1.336, 5.679, -8.864], [-1.28, 5.782, -8.814], [-5.79, 5.71, -8.753], [-1.839, 7.701, -7.529], [1.851, 7.707, -7.579], [-1.882, 3.854, -7.53], [1.873, 3.843, -7.491], [-5.783, 3.834, -7.365], [0.01, 7.698, -6.104], [-3.801, 3.869, -6.11], [-3.824, 7.696, -6.189], [-7.768, 3.846, -6.139], [-0.014, 3.816, -6.096], [0.0, 9.616, -4.76], [-3.846, 5.77, -4.76], [-3.846, 9.616, -4.76], [0.0, 1.923, -4.76], [0.0, 5.77, -4.76], [1.923, 5.77, -3.4], [-1.923, 1.923, -3.4], [-1.923, 5.77, -3.4], [-1.923, 9.616, -3.4], [-5.77, 5.77, -3.4], [1.923, 7.693, -2.04], [-1.923, 3.846, -2.04], [-1.923, 7.693, -2.04], [-5.77, 3.846, -2.04], [-5.77, 7.693, -2.04], [-3.846, 7.693, -0.68], [-7.693, 3.846, -0.68], [0.0, 3.846, -0.68], [0.0, 7.693, -0.68], [-3.846, 3.846, -0.68], [-3.846, 9.616, 0.68], [0.0, 1.923, 0.68], [0.0, 5.77, 0.68], [0.0, 9.616, 0.68], [-3.846, 5.77, 0.68], [-1.923, 5.77, 2.04], [-1.923, 9.616, 2.04], [-5.77, 5.77, 2.04], [1.923, 5.77, 2.04], [-1.923, 1.923, 2.04], [-1.923, 7.693, 3.4], [-5.77, 3.846, 3.4], [-5.77, 7.693, 3.4], [1.923, 7.693, 3.4], [-1.923, 3.846, 3.4], [0.0, 3.846, 4.76], [0.0, 7.693, 4.76], [-3.846, 3.846, 4.76], [-3.846, 7.693, 4.76], [-3.846, 11.539, 4.76], [-0.012, 5.774, 6.065], [0.035, 9.612, 6.164], [-3.902, 5.761, 6.141], [-3.864, 9.616, 6.107], [0.023, 1.929, 6.152], [-1.923, 5.762, 7.4], [1.872, 5.773, 7.422], [-1.941, 9.627, 7.47], [-1.862, 1.892, 7.548], [-5.795, 5.753, 7.585], [-1.861, 7.652, 8.734], [1.854, 3.925, 8.841], [-5.898, 3.798, 8.935], [-1.846, 4.024, 8.937], [2.239, 7.519, 8.96], [-2.005, 1.989, 9.875], [-3.854, 8.221, 10.072], [-0.103, 8.305, 10.151], [-3.898, 3.278, 10.175], [-3.716, 10.559, 10.287], [0.05, 3.668, 10.466], [-0.036, 1.244, 10.935], [-2.148, 6.984, 10.958], [1.783, 5.016, 11.04], [1.805, 7.59, 11.189], [-5.64, 4.146, 11.291], [-2.05, 4.247, 11.267], [-1.983, 9.55, 11.479], [-3.921, 5.602, 11.479], [-0.226, 5.759, 12.1], [-6.336, 6.442, 12.132], [-4.152, 7.678, 12.343], [-0.492, 8.126, 12.392], [-2.256, 1.862, 12.397], [-4.433, 10.015, 12.508], [-0.706, 3.452, 13.353], [-0.162, 0.786, 13.425], [-4.254, 2.862, 13.488], [-2.296, 6.424, 13.501], [-4.65, 5.249, 13.548], [-2.544, 9.054, 13.599], [1.358, 7.18, 13.598], [1.545, 4.598, 13.645], [-2.246, 1.781, 14.746], [-6.434, 6.243, 14.78], [-0.344, 5.622, 14.782], [-2.567, 4.302, 14.783], [-4.171, 7.515, 14.825], [-0.604, 8.148, 14.83], [-4.43, 10.062, 14.85], [-6.12, 3.653, 14.873], [-2.503, 9.088, 16.102], [1.335, 7.195, 16.066], [-4.452, 5.253, 16.039], [-0.62, 3.342, 15.993], [1.607, 4.644, 16.083], [-2.244, 6.554, 16.049], [-0.343, 0.806, 16.029], [-4.15, 2.698, 16.023], [-4.194, 7.528, 17.31], [-0.345, 5.607, 17.294], [-6.118, 3.689, 17.321], [-2.263, 1.773, 17.29], [-4.455, 10.072, 17.344], [-0.599, 8.145, 17.336], [-6.392, 6.227, 17.301], [-2.539, 4.3, 17.308], [-2.548, 9.116, 18.579], [1.301, 7.194, 18.572], [-4.476, 5.268, 18.552], [-0.626, 3.349, 18.536], [1.558, 4.657, 18.574], [-2.285, 6.577, 18.55], [-0.367, 0.817, 18.55], [-4.208, 2.735, 18.552], [-4.452, 10.075, 19.816], [-0.606, 8.148, 19.805], [-6.381, 6.222, 19.791], [-2.533, 4.3, 19.787], [-4.192, 7.533, 19.818], [-0.347, 5.613, 19.812], [-6.12, 3.692, 19.829], [-2.268, 1.77, 19.821], [-2.517, 9.104, 21.069], [1.338, 7.183, 21.068], [-4.443, 5.253, 21.056], [-0.588, 3.33, 21.054], [1.599, 4.642, 21.06], [-2.25, 6.562, 21.05], [-0.329, 0.802, 21.08], [-4.178, 2.719, 21.066], [-4.191, 7.53, 22.293], [-0.335, 5.61, 22.289], [-6.125, 3.693, 22.324], [-2.264, 1.768, 22.316], [-4.455, 10.082, 22.333], [-0.606, 8.147, 22.298], [-6.381, 6.221, 22.323], [-2.531, 4.294, 22.282], [-2.586, 9.131, 23.574], [1.324, 7.195, 23.578], [-4.508, 5.273, 23.574], [-0.596, 3.343, 23.573], [1.594, 4.647, 23.564], [-2.289, 6.578, 23.54], [-0.344, 0.817, 23.624], [-4.232, 2.734, 23.574]]}, "structure_relaxed_in_r2scan": {"lattice_angstrom": [[3.846, 7.693, 0.0], [-7.693, 3.846, 0.0], [-0.54, 2.868, 39.339]], "species": ["Ni", "Ni", "Ni", "Ni", "Ni", "Ni", "Ni", "Ni", "Ni", "Ni", "Ni", "Mo", "Mo", "Mo", "Mo", "Ni", "Si", "Si", "Si", "Si", "Ni", "Ni", "Si", "Si", "Ni", "Ni", "Ni", "Ni", "Si", "Ni", "Ni", "Si", "Ni", "Si", "Si", "Si", "Si", "Si", "Si", "Si", "Si", "Si", "Si", "Si", "Si", "Si", "Si", "Si", "Si", "Si", "Si", "Si", "Si", "Si", "Si", "Si", "Si", "Si", "Si", "Si", "Si", "Si", "Si", "Si", "Si", "Si", "Si", "Si", "Si", "Si", "Si", "Si", "Si", "Si", "Si", "Si", "Si", "Si", "Si", "Si", "Si", "Si", "Si", "Si", "Si", "Si", "Si", "Si", "Si", "Si", "Si", "Si", "Si", "Si", "Si", "Si", "Si", "Si", "Si", "Si", "Si", "Si", "Si", "Si", "Ni", "Si", "Si", "Si", "Ni", "Si", "Si", "Ni", "Ni", "Ni", "Ni", "Ni", "Si", "Si", "Si", "Ni", "Ni", "Ni", "Si", "Si", "Ni", "Mo", "Mo", "Mo", "Ni", "Ni", "Ni", "Mo", "Ni", "Ni", "Ni", "Ni", "Ni", "Ni", "Ni", "Ni", "Mo", "Mo", "Mo", "Mo", "Ni", "Ni", "Ni", "Ni", "Ni", "Ni", "Ni", "Ni", "Ni", "Ni", "Ni", "Ni", "Ni", "Ni", "Ni", "Ni", "Mo", "Mo", "Mo", "Mo", "Ni", "Ni", "Ni", "Ni", "Ni", "Ni", "Ni", "Ni", "Mo", "Mo", "Mo", "Mo", "Ni", "Ni", "Ni", "Ni", "Ni", "Ni", "Ni", "Ni", "Ni", "Ni", "Ni", "Ni", "Ni", "Ni", "Ni", "Ni", "Mo", "Mo", "Mo", "Mo"], "cartesian_positions_angstrom": [[-0.091, 5.284, -14.63], [-2.0, 1.428, -14.643], [0.241, 2.75, -14.584], [2.135, 6.597, -14.537], [-3.625, 4.647, -14.504], [-5.863, 3.348, -14.441], [-3.944, 7.241, -14.434], [-1.731, 8.506, -14.44], [-5.561, 5.616, -13.283], [-1.643, 3.524, -13.301], [0.194, 7.38, -13.24], [-3.789, 2.249, -13.263], [-1.92, 6.134, -13.266], [1.679, 4.406, -13.2], [-0.214, 0.612, -13.233], [-3.65, 9.552, -13.119], [2.08, 6.697, -12.149], [-5.753, 3.422, -12.102], [0.304, 2.796, -12.089], [-3.84, 7.399, -12.111], [-3.637, 4.513, -12.046], [-1.744, 8.623, -11.848], [-1.396, 4.428, -11.27], [0.411, 8.326, -11.159], [-1.576, 2.102, -11.09], [-5.406, 6.22, -10.914], [0.151, 6.064, -10.807], [-5.162, 8.86, -10.768], [-3.254, 9.892, -10.346], [-2.415, 6.337, -10.683], [-4.022, 2.643, -10.386], [0.382, 0.93, -10.482], [2.296, 7.508, -9.935], [-3.805, 4.86, -9.796], [-1.585, 9.676, -8.743], [-2.339, 1.977, -8.953], [1.348, 5.69, -8.847], [-1.27, 5.778, -8.821], [-5.781, 5.694, -8.742], [-1.837, 7.691, -7.518], [1.856, 7.685, -7.561], [-1.862, 3.84, -7.534], [1.876, 3.84, -7.492], [-5.782, 3.815, -7.355], [0.011, 7.7, -6.099], [-3.798, 3.87, -6.111], [-3.821, 7.694, -6.184], [-7.767, 3.844, -6.126], [-0.005, 3.814, -6.09], [0.0, 9.616, -4.76], [-3.846, 5.77, -4.76], [-3.846, 9.616, -4.76], [0.0, 1.923, -4.76], [0.0, 5.77, -4.76], [1.923, 5.77, -3.4], [-1.923, 1.923, -3.4], [-1.923, 5.77, -3.4], [-1.923, 9.616, -3.4], [-5.77, 5.77, -3.4], [1.923, 7.693, -2.04], [-1.923, 3.846, -2.04], [-1.923, 7.693, -2.04], [-5.77, 3.846, -2.04], [-5.77, 7.693, -2.04], [-3.846, 7.693, -0.68], [-7.693, 3.846, -0.68], [0.0, 3.846, -0.68], [0.0, 7.693, -0.68], [-3.846, 3.846, -0.68], [-3.846, 9.616, 0.68], [0.0, 1.923, 0.68], [0.0, 5.77, 0.68], [0.0, 9.616, 0.68], [-3.846, 5.77, 0.68], [-1.923, 5.77, 2.04], [-1.923, 9.616, 2.04], [-5.77, 5.77, 2.04], [1.923, 5.77, 2.04], [-1.923, 1.923, 2.04], [-1.923, 7.693, 3.4], [-5.77, 3.846, 3.4], [-5.77, 7.693, 3.4], [1.923, 7.693, 3.4], [-1.923, 3.846, 3.4], [0.0, 3.846, 4.76], [0.0, 7.693, 4.76], [-3.846, 3.846, 4.76], [-3.846, 7.693, 4.76], [-3.846, 11.539, 4.76], [-0.011, 5.773, 6.063], [0.028, 9.614, 6.166], [-3.902, 5.764, 6.142], [-3.864, 9.618, 6.111], [0.03, 1.935, 6.15], [-1.923, 5.77, 7.398], [1.868, 5.788, 7.434], [-1.946, 9.641, 7.483], [-1.858, 1.901, 7.534], [-5.789, 5.77, 7.594], [-1.858, 7.656, 8.733], [1.865, 3.942, 8.849], [-5.898, 3.82, 8.931], [-1.791, 3.998, 8.89], [2.283, 7.559, 8.919], [-2.025, 1.975, 9.878], [-3.84, 8.264, 10.106], [-0.109, 8.33, 10.146], [-3.883, 3.296, 10.168], [-3.69, 10.59, 10.297], [0.025, 3.646, 10.465], [-0.061, 1.248, 10.939], [-2.166, 6.993, 10.966], [1.769, 4.952, 11.067], [1.802, 7.547, 11.16], [-5.633, 4.167, 11.287], [-2.044, 4.251, 11.27], [-1.927, 9.575, 11.44], [-3.907, 5.591, 11.482], [-0.218, 5.778, 12.064], [-6.334, 6.434, 12.111], [-4.142, 7.656, 12.379], [-0.493, 8.107, 12.393], [-2.266, 1.814, 12.374], [-4.44, 9.96, 12.48], [-0.694, 3.428, 13.342], [-0.158, 0.718, 13.404], [-4.24, 2.856, 13.47], [-2.288, 6.428, 13.503], [-4.653, 5.251, 13.552], [-2.522, 9.08, 13.584], [1.361, 7.145, 13.593], [1.535, 4.569, 13.642], [-2.231, 1.769, 14.726], [-6.459, 6.224, 14.773], [-0.343, 5.602, 14.761], [-2.572, 4.308, 14.782], [-4.167, 7.504, 14.832], [-0.6, 8.134, 14.815], [-4.425, 10.045, 14.834], [-6.104, 3.67, 14.872], [-2.497, 9.085, 16.095], [1.334, 7.186, 16.063], [-4.461, 5.249, 16.044], [-0.624, 3.336, 16.003], [1.622, 4.632, 16.084], [-2.234, 6.562, 16.052], [-0.343, 0.782, 16.022], [-4.135, 2.68, 16.025], [-4.179, 7.517, 17.3], [-0.331, 5.598, 17.267], [-6.103, 3.677, 17.306], [-2.251, 1.755, 17.266], [-4.457, 10.07, 17.339], [-0.604, 8.141, 17.342], [-6.405, 6.225, 17.304], [-2.55, 4.301, 17.312], [-2.562, 9.12, 18.578], [1.28, 7.198, 18.572], [-4.492, 5.276, 18.554], [-0.647, 3.356, 18.536], [1.564, 4.65, 18.561], [-2.278, 6.573, 18.54], [-0.36, 0.81, 18.544], [-4.198, 2.727, 18.537], [-4.465, 10.078, 19.8], [-0.619, 8.153, 19.796], [-6.393, 6.228, 19.778], [-2.545, 4.303, 19.776], [-4.181, 7.526, 19.816], [-0.334, 5.603, 19.811], [-6.11, 3.683, 19.825], [-2.256, 1.762, 19.825], [-2.524, 9.107, 21.068], [1.328, 7.184, 21.066], [-4.454, 5.258, 21.061], [-0.599, 3.335, 21.052], [1.618, 4.633, 21.049], [-2.238, 6.552, 21.034], [-0.311, 0.794, 21.064], [-4.163, 2.716, 21.048], [-4.181, 7.524, 22.272], [-0.33, 5.608, 22.275], [-6.115, 3.686, 22.298], [-2.26, 1.763, 22.304], [-4.472, 10.09, 22.348], [-0.624, 8.153, 22.301], [-6.396, 6.231, 22.34], [-2.548, 4.303, 22.29], [-2.608, 9.149, 23.571], [1.316, 7.202, 23.568], [-4.53, 5.281, 23.574], [-0.608, 3.347, 23.562], [1.6, 4.642, 23.555], [-2.294, 6.579, 23.529], [-0.338, 0.807, 23.595], [-4.232, 2.738, 23.562]]}}, {"contact_face": "(110)", "contact_strains_percent": [5.6, -2.6], "area_angstrom2": 88.8, "formula": "Mo20Ni74Si101", "electron_barrier_eV": 0.38, "hole_barrier_eV": 0.74, "interface_energy_J_per_m2": -0.24, "rough_electron_barriers_at_the_semiconductors_upper_and_lower_faces_from_the_field_in_its_middle_eV": [0.43, 0.33], "depth_of_the_deepest_atom_whose_bonding_differs_from_the_bulks_angstrom": 5.4, "k_mesh": [4, 2, 1], "largest_force_eV_per_angstrom": 0.097, "relaxation_settled": true, "thickest_mixed_layer_angstrom": 3.0, "contact_atoms": 94, "contact_atoms_over_3.6_angstrom_from_the_semiconductors": 41, "structure_from_the_learned_potential": {"lattice_angstrom": [[7.693, 0.0, 0.0], [0.0, 11.539, 0.0], [-2.045, -4.633, 33.34]], "species": ["Ni", "Ni", "Ni", "Ni", "Ni", "Ni", "Mo", "Mo", "Mo", "Mo", "Mo", "Mo", "Ni", "Ni", "Ni", "Ni", "Ni", "Ni", "Si", "Si", "Ni", "Ni", "Ni", "Ni", "Ni", "Ni", "Ni", "Ni", "Ni", "Ni", "Si", "Si", "Ni", "Si", "Si", "Si", "Si", "Si", "Si", "Si", "Ni", "Ni", "Mo", "Si", "Si", "Si", "Si", "Si", "Si", "Si", "Si", "Si", "Si", "Si", "Si", "Si", "Si", "Si", "Si", "Si", "Si", "Si", "Si", "Si", "Si", "Si", "Si", "Si", "Si", "Si", "Si", "Si", "Si", "Si", "Si", "Si", "Si", "Si", "Si", "Si", "Si", "Si", "Si", "Si", "Si", "Si", "Si", "Si", "Si", "Si", "Si", "Si", "Si", "Si", "Si", "Si", "Si", "Si", "Si", "Si", "Si", "Si", "Si", "Si", "Si", "Si", "Si", "Si", "Si", "Si", "Si", "Si", "Si", "Si", "Si", "Si", "Si", "Si", "Si", "Si", "Si", "Mo", "Ni", "Si", "Si", "Si", "Si", "Si", "Si", "Ni", "Ni", "Si", "Si", "Si", "Ni", "Si", "Si", "Ni", "Ni", "Ni", "Si", "Ni", "Ni", "Ni", "Ni", "Ni", "Ni", "Ni", "Ni", "Ni", "Ni", "Ni", "Ni", "Mo", "Mo", "Mo", "Mo", "Mo", "Mo", "Ni", "Ni", "Ni", "Ni", "Ni", "Ni", "Ni", "Ni", "Ni", "Ni", "Ni", "Ni", "Ni", "Ni", "Ni", "Ni", "Ni", "Ni", "Mo", "Mo", "Mo", "Mo", "Mo", "Mo", "Ni", "Ni", "Ni", "Ni", "Ni", "Ni", "Ni", "Ni", "Ni", "Ni", "Ni", "Ni"], "cartesian_positions_angstrom": [[5.198, 8.865, -13.49], [0.015, 5.1, -13.516], [5.913, 1.943, -13.469], [2.605, 1.228, -13.438], [3.393, 5.778, -13.469], [0.834, 9.652, -13.408], [0.639, 2.613, -12.739], [3.2, 10.283, -12.652], [3.858, 3.314, -12.725], [1.385, 7.152, -12.682], [5.669, 6.375, -12.674], [6.48, 10.946, -12.563], [1.845, 4.7, -12.006], [6.175, 3.982, -12.017], [7.031, 8.378, -11.939], [4.314, 0.865, -11.774], [3.704, 7.692, -11.788], [1.19, 0.112, -11.711], [6.666, 1.545, -11.27], [5.09, 9.417, -11.13], [1.684, 9.172, -11.136], [7.623, 5.903, -11.066], [4.003, 5.274, -10.932], [2.382, 2.588, -10.836], [5.016, 2.77, -10.235], [7.297, 10.05, -10.142], [0.04, 3.443, -10.207], [2.104, 6.892, -10.049], [5.601, 7.251, -9.999], [3.476, 10.453, -9.885], [0.114, 7.862, -9.885], [5.915, 4.894, -9.868], [5.637, 0.222, -9.687], [1.909, 4.678, -9.765], [3.552, 1.17, -9.624], [1.552, 9.686, -8.927], [1.347, 2.072, -8.818], [5.449, 9.598, -8.741], [3.868, 6.334, -8.825], [6.58, 1.976, -8.66], [3.839, 4.114, -8.521], [0.221, 0.074, -8.305], [0.015, 5.828, -8.367], [2.408, 0.05, -7.855], [1.891, 7.664, -7.702], [5.711, 7.542, -7.591], [5.915, 3.931, -7.558], [1.816, 3.928, -7.435], [5.788, 11.492, -7.35], [3.869, 0.013, -6.062], [3.879, 3.874, -6.168], [3.79, 7.654, -6.179], [0.084, -0.007, -6.075], [-0.018, 3.894, -6.049], [-0.009, 7.628, -6.191], [3.846, 1.923, -4.76], [3.846, 5.77, -4.76], [3.846, 9.616, -4.76], [0.0, 1.923, -4.76], [0.0, 5.77, -4.76], [0.0, 9.616, -4.76], [5.77, 9.616, -3.4], [5.77, 1.923, -3.4], [5.77, 5.77, -3.4], [1.923, 9.616, -3.4], [1.923, 1.923, -3.4], [1.923, 5.77, -3.4], [5.77, 11.539, -2.04], [5.77, 3.846, -2.04], [5.77, 7.693, -2.04], [1.923, 11.539, -2.04], [1.923, 3.846, -2.04], [1.923, 7.693, -2.04], [0.0, 7.693, -0.68], [0.0, 0.0, -0.68], [0.0, 3.846, -0.68], [3.846, 7.693, -0.68], [3.846, 0.0, -0.68], [3.846, 3.846, -0.68], [0.0, 9.616, 0.68], [0.0, 1.923, 0.68], [0.0, 5.77, 0.68], [3.846, 9.616, 0.68], [3.846, 1.923, 0.68], [3.846, 5.77, 0.68], [1.923, 5.77, 2.04], [1.923, 9.616, 2.04], [1.923, 1.923, 2.04], [5.77, 5.77, 2.04], [5.77, 9.616, 2.04], [5.77, 1.923, 2.04], [1.923, 7.693, 3.4], [1.923, 11.539, 3.4], [1.923, 3.846, 3.4], [5.77, 7.693, 3.4], [5.77, 11.539, 3.4], [5.77, 3.846, 3.4], [3.846, 3.846, 4.76], [3.846, 7.693, 4.76], [3.846, 0.0, 4.76], [0.0, 3.846, 4.76], [0.0, 7.693, 4.76], [0.0, 0.0, 4.76], [3.86, 5.757, 6.112], [3.87, 9.632, 6.146], [3.784, 1.916, 6.067], [7.752, 5.764, 6.145], [7.706, 9.631, 6.136], [7.617, 1.917, 6.124], [5.783, 5.739, 7.43], [1.877, 1.954, 7.427], [1.942, 9.68, 7.499], [5.665, 1.868, 7.479], [5.798, 9.646, 7.531], [1.994, 5.709, 7.563], [5.635, 7.659, 8.79], [5.871, 3.818, 8.796], [2.007, 7.726, 8.817], [2.138, 0.104, 8.85], [2.289, 3.702, 8.929], [5.958, 11.519, 8.998], [4.023, 1.863, 9.612], [1.317, 5.582, 9.996], [0.184, 3.574, 10.054], [7.537, 7.438, 10.106], [3.786, 8.464, 10.295], [0.29, 0.271, 10.28], [4.143, 10.943, 10.447], [5.014, 4.644, 10.844], [5.4, 6.954, 11.01], [1.776, 7.821, 11.086], [2.25, 1.749, 11.298], [5.563, 1.911, 11.526], [7.257, 5.508, 11.581], [6.267, 11.039, 11.608], [2.966, 5.76, 11.619], [0.471, 9.618, 11.638], [0.122, 2.098, 11.688], [2.832, 9.932, 11.913], [3.724, 3.284, 12.012], [5.637, 8.929, 12.094], [1.369, 4.23, 12.389], [3.959, 0.554, 12.425], [7.385, 7.635, 12.523], [0.99, 0.01, 12.619], [3.64, 7.663, 12.674], [6.164, 3.74, 12.695], [6.483, 1.17, 13.515], [4.101, 5.139, 13.524], [2.161, 2.008, 13.545], [1.516, 8.881, 13.581], [7.382, 5.624, 13.775], [4.592, 9.776, 13.769], [1.985, 6.407, 14.162], [7.056, 10.182, 14.15], [5.427, 7.178, 14.272], [4.55, 2.574, 14.289], [0.192, 3.222, 14.391], [2.651, 11.04, 14.378], [2.524, 3.971, 15.034], [0.641, 0.746, 15.075], [7.691, 7.724, 15.096], [5.022, 0.147, 15.09], [3.27, 8.379, 15.158], [5.827, 4.559, 15.183], [2.985, 1.503, 15.861], [5.622, 9.077, 15.89], [0.51, 5.238, 15.965], [6.389, 2.087, 15.936], [1.213, 9.751, 15.896], [3.829, 5.958, 15.875], [1.018, 2.758, 16.698], [3.565, 10.4, 16.656], [6.155, 6.567, 16.681], [6.87, 11.121, 16.64], [1.78, 7.263, 16.715], [4.321, 3.454, 16.725], [1.537, 0.231, 17.412], [4.129, 7.899, 17.484], [6.69, 4.085, 17.52], [2.339, 4.823, 17.526], [4.844, 0.955, 17.482], [7.412, 8.616, 17.53], [7.204, 1.599, 18.255], [2.06, 9.274, 18.246], [4.664, 5.445, 18.29], [2.845, 2.284, 18.305], [5.394, 10.002, 18.279], [0.293, 6.148, 18.332], [5.143, 2.937, 19.057], [7.7, 10.7, 18.968], [2.599, 6.832, 19.09], [0.862, 3.631, 19.142], [3.369, 11.303, 19.042], [5.964, 7.448, 19.16]]}, "structure_relaxed_in_r2scan": {"lattice_angstrom": [[7.693, 0.0, 0.0], [0.0, 11.539, 0.0], [-2.029, -4.598, 33.342]], "species": ["Ni", "Ni", "Ni", "Ni", "Ni", "Ni", "Mo", "Mo", "Mo", "Mo", "Mo", "Mo", "Ni", "Ni", "Ni", "Ni", "Ni", "Ni", "Si", "Si", "Ni", "Ni", "Ni", "Ni", "Ni", "Ni", "Ni", "Ni", "Ni", "Ni", "Si", "Si", "Ni", "Si", "Si", "Si", "Si", "Si", "Si", "Si", "Ni", "Ni", "Mo", "Si", "Si", "Si", "Si", "Si", "Si", "Si", "Si", "Si", "Si", "Si", "Si", "Si", "Si", "Si", "Si", "Si", "Si", "Si", "Si", "Si", "Si", "Si", "Si", "Si", "Si", "Si", "Si", "Si", "Si", "Si", "Si", "Si", "Si", "Si", "Si", "Si", "Si", "Si", "Si", "Si", "Si", "Si", "Si", "Si", "Si", "Si", "Si", "Si", "Si", "Si", "Si", "Si", "Si", "Si", "Si", "Si", "Si", "Si", "Si", "Si", "Si", "Si", "Si", "Si", "Si", "Si", "Si", "Si", "Si", "Si", "Si", "Si", "Si", "Si", "Si", "Si", "Si", "Mo", "Ni", "Si", "Si", "Si", "Si", "Si", "Si", "Ni", "Ni", "Si", "Si", "Si", "Ni", "Si", "Si", "Ni", "Ni", "Ni", "Si", "Ni", "Ni", "Ni", "Ni", "Ni", "Ni", "Ni", "Ni", "Ni", "Ni", "Ni", "Ni", "Mo", "Mo", "Mo", "Mo", "Mo", "Mo", "Ni", "Ni", "Ni", "Ni", "Ni", "Ni", "Ni", "Ni", "Ni", "Ni", "Ni", "Ni", "Ni", "Ni", "Ni", "Ni", "Ni", "Ni", "Mo", "Mo", "Mo", "Mo", "Mo", "Mo", "Ni", "Ni", "Ni", "Ni", "Ni", "Ni", "Ni", "Ni", "Ni", "Ni", "Ni", "Ni"], "cartesian_positions_angstrom": [[5.192, 8.87, -13.489], [0.005, 5.1, -13.517], [5.897, 1.942, -13.49], [2.599, 1.219, -13.446], [3.38, 5.764, -13.469], [0.828, 9.637, -13.405], [0.637, 2.592, -12.745], [3.182, 10.268, -12.636], [3.846, 3.332, -12.73], [1.384, 7.153, -12.67], [5.66, 6.368, -12.658], [6.465, 10.957, -12.542], [1.838, 4.688, -11.999], [6.173, 3.975, -12.025], [7.02, 8.366, -11.943], [4.307, 0.878, -11.81], [3.706, 7.699, -11.801], [1.139, 0.091, -11.773], [6.63, 1.581, -11.284], [5.109, 9.418, -11.108], [1.67, 9.177, -11.122], [7.634, 5.89, -11.065], [4.01, 5.278, -10.943], [2.358, 2.553, -10.863], [4.956, 2.798, -10.282], [7.311, 10.019, -10.144], [0.034, 3.416, -10.2], [2.12, 6.885, -10.047], [5.589, 7.262, -10.011], [3.475, 10.43, -9.872], [0.104, 7.816, -9.882], [5.928, 4.89, -9.874], [5.63, 0.193, -9.744], [1.89, 4.669, -9.752], [3.541, 1.147, -9.654], [1.538, 9.643, -8.912], [1.348, 2.034, -8.828], [5.485, 9.614, -8.717], [3.887, 6.294, -8.819], [6.567, 1.939, -8.693], [3.831, 4.082, -8.511], [0.251, 0.046, -8.296], [0.006, 5.754, -8.345], [2.442, 0.004, -7.87], [1.904, 7.628, -7.71], [5.723, 7.533, -7.6], [5.879, 3.865, -7.578], [1.839, 3.855, -7.432], [5.792, 11.508, -7.35], [3.868, 0.015, -6.056], [3.867, 3.86, -6.144], [3.802, 7.666, -6.174], [0.084, -0.009, -6.069], [-0.028, 3.91, -6.071], [-0.014, 7.636, -6.194], [3.846, 1.923, -4.76], [3.846, 5.77, -4.76], [3.846, 9.616, -4.76], [0.0, 1.923, -4.76], [0.0, 5.77, -4.76], [0.0, 9.616, -4.76], [5.77, 9.616, -3.4], [5.77, 1.923, -3.4], [5.77, 5.77, -3.4], [1.923, 9.616, -3.4], [1.923, 1.923, -3.4], [1.923, 5.77, -3.4], [5.77, 11.539, -2.04], [5.77, 3.846, -2.04], [5.77, 7.693, -2.04], [1.923, 11.539, -2.04], [1.923, 3.846, -2.04], [1.923, 7.693, -2.04], [0.0, 7.693, -0.68], [0.0, 0.0, -0.68], [0.0, 3.846, -0.68], [3.846, 7.693, -0.68], [3.846, 0.0, -0.68], [3.846, 3.846, -0.68], [0.0, 9.616, 0.68], [0.0, 1.923, 0.68], [0.0, 5.77, 0.68], [3.846, 9.616, 0.68], [3.846, 1.923, 0.68], [3.846, 5.77, 0.68], [1.923, 5.77, 2.04], [1.923, 9.616, 2.04], [1.923, 1.923, 2.04], [5.77, 5.77, 2.04], [5.77, 9.616, 2.04], [5.77, 1.923, 2.04], [1.923, 7.693, 3.4], [1.923, 11.539, 3.4], [1.923, 3.846, 3.4], [5.77, 7.693, 3.4], [5.77, 11.539, 3.4], [5.77, 3.846, 3.4], [3.846, 3.846, 4.76], [3.846, 7.693, 4.76], [3.846, 0.0, 4.76], [0.0, 3.846, 4.76], [0.0, 7.693, 4.76], [0.0, 0.0, 4.76], [3.857, 5.758, 6.112], [3.861, 9.627, 6.147], [3.813, 1.915, 6.08], [7.757, 5.761, 6.152], [7.692, 9.628, 6.137], [7.638, 1.916, 6.114], [5.782, 5.741, 7.438], [1.895, 1.948, 7.426], [1.926, 9.655, 7.502], [5.71, 1.87, 7.486], [5.786, 9.662, 7.541], [2.003, 5.69, 7.568], [5.642, 7.67, 8.798], [5.867, 3.81, 8.795], [2.015, 7.692, 8.825], [2.091, 0.086, 8.85], [2.283, 3.689, 8.944], [5.941, 11.541, 9.005], [3.994, 1.855, 9.624], [1.327, 5.58, 10.014], [0.18, 3.576, 10.046], [7.548, 7.448, 10.11], [3.788, 8.501, 10.293], [0.265, 0.288, 10.287], [4.049, 10.942, 10.397], [5.005, 4.66, 10.846], [5.379, 6.969, 10.999], [1.795, 7.824, 11.091], [2.211, 1.808, 11.283], [5.535, 1.912, 11.557], [7.264, 5.501, 11.559], [6.204, 11.058, 11.56], [2.966, 5.755, 11.624], [0.455, 9.625, 11.621], [0.098, 2.125, 11.717], [2.842, 9.922, 11.953], [3.715, 3.299, 12.02], [5.652, 8.922, 12.117], [1.386, 4.242, 12.447], [3.899, 0.569, 12.384], [7.395, 7.622, 12.511], [0.998, 0.016, 12.585], [3.632, 7.644, 12.686], [6.141, 3.757, 12.689], [6.489, 1.159, 13.524], [4.099, 5.154, 13.539], [2.14, 2.001, 13.544], [1.51, 8.872, 13.589], [7.366, 5.62, 13.764], [4.595, 9.772, 13.778], [1.983, 6.401, 14.166], [7.063, 10.166, 14.123], [5.439, 7.191, 14.271], [4.547, 2.561, 14.287], [0.179, 3.233, 14.415], [2.644, 11.065, 14.354], [2.522, 3.964, 15.05], [0.64, 0.734, 15.077], [7.693, 7.735, 15.119], [5.005, 0.155, 15.09], [3.272, 8.378, 15.177], [5.829, 4.556, 15.186], [2.965, 1.49, 15.865], [5.621, 9.057, 15.9], [0.495, 5.239, 15.967], [6.393, 2.076, 15.939], [1.216, 9.767, 15.883], [3.824, 5.966, 15.882], [1.028, 2.779, 16.703], [3.56, 10.424, 16.644], [6.154, 6.586, 16.679], [6.868, 11.12, 16.624], [1.789, 7.261, 16.717], [4.334, 3.449, 16.724], [1.53, 0.241, 17.418], [4.124, 7.899, 17.49], [6.693, 4.086, 17.532], [2.342, 4.846, 17.515], [4.843, 0.976, 17.48], [7.418, 8.633, 17.529], [7.202, 1.626, 18.262], [2.04, 9.301, 18.242], [4.654, 5.467, 18.305], [2.849, 2.282, 18.323], [5.383, 10.007, 18.278], [0.289, 6.157, 18.34], [5.143, 2.966, 19.06], [7.688, 10.713, 18.965], [2.601, 6.851, 19.106], [0.888, 3.666, 19.148], [3.384, 11.336, 19.035], [5.966, 7.483, 19.15]]}}], "notes_on_the_results": {"notes": ["in all of its cells the two crystals have mixed, so the interface isn't abrupt: the barrier there is that of the mixed layer found, and not of the contact's own crystal and face, and the interface energy includes the heat of that reaction, as far as this thin cell and short search let it go"]}, "run_times": ["structure search with the learned potential PET-MAD, 3 runs (195 to 230 atoms): 1,191 to 1,249 s each on 16 vCPUs (AMD EPYC).", "r²SCAN relaxation in our DFT code, 2 runs (195 to 196 atoms): 191 to 241 s each on 16 vCPUs (AMD EPYC).", "r²SCAN single point in our DFT code (196 atoms): 1,111 s on 60 vCPUs (Intel Xeon).", "r²SCAN single point in our DFT code (195 atoms): 192 s on 16 vCPUs (AMD EPYC)."]}